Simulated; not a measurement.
{"formula": "Au2AgAl", "space_group": "P4/mmm", "property": "surface energy and work function", "of": {"face": "(1 0 2)", "termination": "Au, with AgAl at 0.13 Å beneath it as cut"}, "method": {"name": "r²SCAN on a slab", "program": "dft", "known_error": "In our r²SCAN tests, work functions were 0.2 eV too low on average and up to 0.7 (37 faces of 16 crystals), and five elements' mean surface energies within 21% of measurement; compounds' are untested."}, "notes": ["The surface stress is rough: in our test on one face of a metal, it went from 0.8 to 1.9 N/m with the mesh and the thickness.", "The slab is bare and stoichiometric. A learned potential (PET-OMat) chose its cut and starting positions, from which r²SCAN relaxed it. A reconstruction may have been missed, and no other thickness was tried.", "The values leave out spin–orbit coupling."], "caution": "The crystal's structure or ground state is in some doubt; see the notes after the results.", "structure": {"cell": {"a": 3.107, "c": 6.908}, "sites": [["Au", "2g", 0, 0, 0.2786], ["Ag", "1c", 0.5, 0.5, 0], ["Al", "1d", 0.5, 0.5, 0.5]], "relaxed_in": "r²SCAN", "starting_structure": "a calculated one from the Alexandria database", "slab": {"atoms": 28, "thickness_A": 16.2, "surface_cell": {"a": 3.11, "b": 9.29, "gamma": 90.0}}}, "values": {"surface_energy_J_per_m2": 0.89, "work_function_eV": 4.78, "tensile_surface_stress_averaged_over_directions_N_per_m": 2.7, "outer_atoms_move_out_from_slab_middle_A": {"Au": 0.01}}, "ground_state": {"method": "r²SCAN", "program": "dft", "energy_above_hull_meV_per_atom": 13, "magnetic_order": "none"}, "notes_on_the_results": {"notes": ["The cut breaks 13.9 Au–Ag (2.92 Å), 13.9 Au–Al (2.68 Å), 10.4 Au–Au (3.06 to 3.11 Å), 3.5 Ag–Ag (3.11 Å) and 3.5 Al–Al (3.11 Å) bonds per nm², for the two new faces together.", "The remaining notes are on the crystal's structure and ground state.", "Learned potentials relaxed some other structures of this formula and put them higher, and DFT didn't calculate them, so one may still be lower."]}, "run_times": {"this_property": ["The learned potential PET-OMat, first guess at the structure, which DFT may not use (4 atoms): 9 s on 4 vCPUs (AMD EPYC).", "The learned potential PET-OMat, screening and relaxations of candidate slabs, 3 runs (at most 112 atoms): from 23 s (1 face) to 2.7 min (14 faces) on 16 vCPUs (AMD EPYC), summing to 3.9 min.", "r²SCAN relaxation in a fixed cell, 3 runs (cell with vacuum): from 19 s (16 atoms, 72 k-points, 4 steps) to 68 s (40 atoms, 36 k-points, 5 steps) on 16 vCPUs (AMD EPYC), summing to 2.4 min.", "r²SCAN relaxation in a fixed cell (8 atoms, 144 k-points, cell with vacuum, 3 steps): 17 s on 4 vCPUs (AMD EPYC).", "r²SCAN single point, 4 runs: from 13 s (8 atoms, 1,620 k-points) to 66 s (40 atoms, 72 k-points, cell with vacuum) on 16 vCPUs (AMD EPYC), summing to 2.5 min.", "r²SCAN single point, 4 runs: from 14 s (4 atoms, 3,240 k-points) to 39 s (8 atoms, 1,512 k-points) on 4 vCPUs (AMD EPYC), summing to 1.8 min.", "Together these used 2.5 vCPU-hours.", "These runs were for 4 cuts of its faces together."]}}